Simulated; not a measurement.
{"formula": "AlF3", "space_group": "P4/mbm", "property": "shifts of the vibrations at Γ with pressure", "method": {"name": "harmonic modes at Γ, from force constants by perturbation theory in r²SCAN, in cells with 2% less and more volume, with the shape and atoms relaxed", "program": "The DFT code, with our own scripts for the modes and their slopes", "known_error": "In our tests on 14 insulators without moments, half of 62 measured slopes, all under 10 cm⁻¹ per GPa, were met within 0.4, and nine in ten within 1.1."}, "notes": ["A Grüneisen parameter is −d ln ν/d ln V, and a slope is that times the frequency over the bulk modulus, both at zero pressure and 0 K.", "In our tests, two codes' Grüneisen parameters differed by up to 0.15 for lines above 170 cm⁻¹, and mostly by up to 0.4 for those from 90 to 150, and none under 90 was compared. For a line near 90 cm⁻¹ that pressure softens fast, they were −5.9 and −4.4.", "Polar modes are taken at their transverse frequencies.", "The remaining notes are on the crystal's structure and ground state.", "The gap of a halide in r²SCAN is typically 25 to 35% too narrow, by our tests."], "caution": "Some of these results are doubtful; see the notes after them.", "structure": {"cell": {"a": 11.488, "c": 3.597}, "sites": [["Al", "2c", 0, 0.5, 0.5], ["Al", "8j", 0.0759, 0.208, 0.5], ["F", "2d", 0, 0.5, 0], ["F", "4h", 0.2845, 0.7845, 0.5], ["F", "8i", 0.0773, 0.2085, 0], ["F", "8j", 0.0002, 0.3446, 0.5], ["F", "8j", 0.0671, 0.8588, 0.5]], "relaxed_in": "r²SCAN", "starting_structure": "a calculated one from the Materials Project"}, "values": {"highest_mode_slope_cm-1_per_GPa": 9.2, "highest_mode_gruneisen_parameter": 1.43, "least_gruneisen_parameter_of_modes_from_50_cm-1": -1.9, "modes": [{"frequency_cm-1": 102, "symmetry": "B1u", "allowed_in": "neither Raman nor infrared", "gruneisen_parameter": -0.1, "slope_cm-1_per_GPa": -0.1, "kinetic_energy_and_motion": "F 67%, Al 33%"}, {"frequency_cm-1": 109, "symmetry": "A2g", "allowed_in": "neither Raman nor infrared", "gruneisen_parameter": -1.2, "slope_cm-1_per_GPa": -1.1, "kinetic_energy_and_motion": "F 74%, Al 26%"}, {"frequency_cm-1": 115, "symmetry": "Eg", "allowed_in": "Raman", "gruneisen_parameter": -0.1, "slope_cm-1_per_GPa": -0.1, "kinetic_energy_and_motion": "F 66%, Al 34%"}, {"frequency_cm-1": 115, "symmetry": "Eu", "allowed_in": "infrared", "gruneisen_parameter": 0.2, "slope_cm-1_per_GPa": 0.2, "kinetic_energy_and_motion": "F 76%, Al 24%"}, {"frequency_cm-1": 116, "symmetry": "A1u", "allowed_in": "neither Raman nor infrared", "gruneisen_parameter": 0.2, "slope_cm-1_per_GPa": 0.2, "kinetic_energy_and_motion": "F 67%, Al 33%"}, {"frequency_cm-1": 121, "symmetry": "B1g", "allowed_in": "Raman", "gruneisen_parameter": -1.9, "slope_cm-1_per_GPa": -2.0, "kinetic_energy_and_motion": "F 85%, Al 15%"}, {"frequency_cm-1": 134, "symmetry": "A1g", "allowed_in": "Raman", "gruneisen_parameter": 0.1, "slope_cm-1_per_GPa": 0.1, "kinetic_energy_and_motion": "F 77%, Al 23%"}, {"frequency_cm-1": 149, "symmetry": "B2g", "allowed_in": "Raman", "gruneisen_parameter": -1.7, "slope_cm-1_per_GPa": -2.1, "kinetic_energy_and_motion": "F 100%"}, {"frequency_cm-1": 152, "symmetry": "A2u", "allowed_in": "infrared", "gruneisen_parameter": 0.3, "slope_cm-1_per_GPa": 0.4, "kinetic_energy_and_motion": "F 65%, Al 35%"}, {"frequency_cm-1": 155, "symmetry": "Eg", "allowed_in": "Raman", "gruneisen_parameter": 0.0, "slope_cm-1_per_GPa": 0.0, "kinetic_energy_and_motion": "F 66%, Al 34%"}, {"frequency_cm-1": 161, "symmetry": "B1g", "allowed_in": "Raman", "gruneisen_parameter": -0.2, "slope_cm-1_per_GPa": -0.3, "kinetic_energy_and_motion": "F 89%"}, {"frequency_cm-1": 169, "symmetry": "Eu", "allowed_in": "infrared", "gruneisen_parameter": -0.4, "slope_cm-1_per_GPa": -0.5, "kinetic_energy_and_motion": "F 85%, Al 15%"}, {"frequency_cm-1": 189, "symmetry": "B1u", "allowed_in": "neither Raman nor infrared", "gruneisen_parameter": 0.38, "slope_cm-1_per_GPa": 0.6, "kinetic_energy_and_motion": "F 61%, Al 39%"}, {"frequency_cm-1": 192, "symmetry": "B2u", "allowed_in": "neither Raman nor infrared", "gruneisen_parameter": 0.03, "slope_cm-1_per_GPa": 0.0, "kinetic_energy_and_motion": "F 69%, Al 31%"}, {"frequency_cm-1": 192, "symmetry": "Eu", "allowed_in": "infrared", "gruneisen_parameter": 0.62, "slope_cm-1_per_GPa": 1.0, "kinetic_energy_and_motion": "F 87%"}, {"frequency_cm-1": 194, "symmetry": "B1g", "allowed_in": "Raman", "gruneisen_parameter": 0.38, "slope_cm-1_per_GPa": 0.6, "kinetic_energy_and_motion": "F 90%"}, {"frequency_cm-1": 200, "symmetry": "B2g", "allowed_in": "Raman", "gruneisen_parameter": 0.12, "slope_cm-1_per_GPa": 0.2, "kinetic_energy_and_motion": "F 86%"}, {"frequency_cm-1": 209, "symmetry": "Eu", "allowed_in": "infrared", "gruneisen_parameter": -0.16, "slope_cm-1_per_GPa": -0.3, "kinetic_energy_and_motion": "F 94%"}, {"frequency_cm-1": 210, "symmetry": "A2g", "allowed_in": "neither Raman nor infrared", "gruneisen_parameter": -0.09, "slope_cm-1_per_GPa": -0.2, "kinetic_energy_and_motion": "F 95%"}, {"frequency_cm-1": 228, "symmetry": "Eu", "allowed_in": "infrared", "gruneisen_parameter": 0.09, "slope_cm-1_per_GPa": 0.2, "kinetic_energy_and_motion": "F 97%"}, {"frequency_cm-1": 230, "symmetry": "B2g", "allowed_in": "Raman", "gruneisen_parameter": 1.17, "slope_cm-1_per_GPa": 2.2, "kinetic_energy_and_motion": "F 84%, Al 16%"}, {"frequency_cm-1": 235, "symmetry": "A1g", "allowed_in": "Raman", "gruneisen_parameter": 0.03, "slope_cm-1_per_GPa": 0.1, "kinetic_energy_and_motion": "F 97%"}, {"frequency_cm-1": 240, "symmetry": "B1u", "allowed_in": "neither Raman nor infrared", "gruneisen_parameter": -0.4, "slope_cm-1_per_GPa": -0.8, "kinetic_energy_and_motion": "F 98%"}, {"frequency_cm-1": 242, "symmetry": "Eu", "allowed_in": "infrared", "gruneisen_parameter": 0.78, "slope_cm-1_per_GPa": 1.6, "kinetic_energy_and_motion": "F 95%"}, {"frequency_cm-1": 242, "symmetry": "B2u", "allowed_in": "neither Raman nor infrared", "gruneisen_parameter": -0.36, "slope_cm-1_per_GPa": -0.7, "kinetic_energy_and_motion": "F 97%"}, {"frequency_cm-1": 244, "symmetry": "A1u", "allowed_in": "neither Raman nor infrared", "gruneisen_parameter": 0.12, "slope_cm-1_per_GPa": 0.2, "kinetic_energy_and_motion": "F 100%"}, {"frequency_cm-1": 245, "symmetry": "A2g", "allowed_in": "neither Raman nor infrared", "gruneisen_parameter": 0.93, "slope_cm-1_per_GPa": 1.9, "kinetic_energy_and_motion": "F 91%"}, {"frequency_cm-1": 247, "symmetry": "Eu", "allowed_in": "infrared", "gruneisen_parameter": 0.48, "slope_cm-1_per_GPa": 1.0, "kinetic_energy_and_motion": "F 96%"}, {"frequency_cm-1": 247, "symmetry": "Eg", "allowed_in": "Raman", "gruneisen_parameter": 0.13, "slope_cm-1_per_GPa": 0.3, "kinetic_energy_and_motion": "F 99%"}, {"frequency_cm-1": 252, "symmetry": "B1g", "allowed_in": "Raman", "gruneisen_parameter": 0.39, "slope_cm-1_per_GPa": 0.8, "kinetic_energy_and_motion": "F 100%"}, {"frequency_cm-1": 254, "symmetry": "Eg", "allowed_in": "Raman", "gruneisen_parameter": 0.08, "slope_cm-1_per_GPa": 0.2, "kinetic_energy_and_motion": "F 99%"}, {"frequency_cm-1": 257, "symmetry": "A1g", "allowed_in": "Raman", "gruneisen_parameter": 0.61, "slope_cm-1_per_GPa": 1.3, "kinetic_energy_and_motion": "F 98%"}, {"frequency_cm-1": 260, "symmetry": "Eg", "allowed_in": "Raman", "gruneisen_parameter": 0.36, "slope_cm-1_per_GPa": 0.8, "kinetic_energy_and_motion": "F 100%"}, {"frequency_cm-1": 262, "symmetry": "Eu", "allowed_in": "infrared", "gruneisen_parameter": 0.58, "slope_cm-1_per_GPa": 1.3, "kinetic_energy_and_motion": "F 98%"}, {"frequency_cm-1": 263, "symmetry": "A2u", "allowed_in": "infrared", "gruneisen_parameter": 0.39, "slope_cm-1_per_GPa": 0.9, "kinetic_energy_and_motion": "F 100%"}, {"frequency_cm-1": 265, "symmetry": "B2g", "allowed_in": "Raman", "gruneisen_parameter": 0.59, "slope_cm-1_per_GPa": 1.3, "kinetic_energy_and_motion": "F 100%"}, {"frequency_cm-1": 277, "symmetry": "Eu", "allowed_in": "infrared", "gruneisen_parameter": 0.58, "slope_cm-1_per_GPa": 1.3, "kinetic_energy_and_motion": "F 98%"}, {"frequency_cm-1": 280, "symmetry": "B2u", "allowed_in": "neither Raman nor infrared", "gruneisen_parameter": 0.28, "slope_cm-1_per_GPa": 0.7, "kinetic_energy_and_motion": "F 60%, Al 40%"}, {"frequency_cm-1": 295, "symmetry": "B1u", "allowed_in": "neither Raman nor infrared", "gruneisen_parameter": 0.51, "slope_cm-1_per_GPa": 1.3, "kinetic_energy_and_motion": "F 65%, Al 35%"}, {"frequency_cm-1": 304, "symmetry": "A2u", "allowed_in": "infrared", "gruneisen_parameter": 0.3, "slope_cm-1_per_GPa": 0.8, "kinetic_energy_and_motion": "F 59%, Al 41%"}, {"frequency_cm-1": 305, "symmetry": "Eg", "allowed_in": "Raman", "gruneisen_parameter": 0.18, "slope_cm-1_per_GPa": 0.5, "kinetic_energy_and_motion": "F 60%, Al 40%"}, {"frequency_cm-1": 306, "symmetry": "A1g", "allowed_in": "Raman", "gruneisen_parameter": 1.14, "slope_cm-1_per_GPa": 2.9, "kinetic_energy_and_motion": "F 94%"}, {"frequency_cm-1": 308, "symmetry": "A2g", "allowed_in": "neither Raman nor infrared", "gruneisen_parameter": 0.91, "slope_cm-1_per_GPa": 2.4, "kinetic_energy_and_motion": "F 95%"}, {"frequency_cm-1": 318, "symmetry": "B1g", "allowed_in": "Raman", "gruneisen_parameter": 0.23, "slope_cm-1_per_GPa": 0.6, "kinetic_energy_and_motion": "F 51%, Al 49%"}, {"frequency_cm-1": 319, "symmetry": "A1u", "allowed_in": "neither Raman nor infrared", "gruneisen_parameter": 0.16, "slope_cm-1_per_GPa": 0.4, "kinetic_energy_and_motion": "F 58%, Al 42%"}, {"frequency_cm-1": 325, "symmetry": "Eg", "allowed_in": "Raman", "gruneisen_parameter": 0.35, "slope_cm-1_per_GPa": 1.0, "kinetic_energy_and_motion": "F 59%, Al 41%"}, {"frequency_cm-1": 327, "symmetry": "B1u", "allowed_in": "neither Raman nor infrared", "gruneisen_parameter": 0.4, "slope_cm-1_per_GPa": 1.1, "kinetic_energy_and_motion": "F 58%, Al 42%"}, {"frequency_cm-1": 330, "symmetry": "Eu", "allowed_in": "infrared", "gruneisen_parameter": 0.37, "slope_cm-1_per_GPa": 1.0, "kinetic_energy_and_motion": "F 57%, Al 43%"}, {"frequency_cm-1": 338, "symmetry": "A2u", "allowed_in": "infrared", "gruneisen_parameter": 0.35, "slope_cm-1_per_GPa": 1.0, "kinetic_energy_and_motion": "F 55%, Al 45%"}, {"frequency_cm-1": 356, "symmetry": "Eu", "allowed_in": "infrared", "gruneisen_parameter": 0.39, "slope_cm-1_per_GPa": 1.2, "kinetic_energy_and_motion": "F 54%, Al 46%"}, {"frequency_cm-1": 356, "symmetry": "A2g", "allowed_in": "neither Raman nor infrared", "gruneisen_parameter": 0.42, "slope_cm-1_per_GPa": 1.3, "kinetic_energy_and_motion": "F 53%, Al 47%"}, {"frequency_cm-1": 378, "symmetry": "Eu", "allowed_in": "infrared", "gruneisen_parameter": 0.34, "slope_cm-1_per_GPa": 1.1, "kinetic_energy_and_motion": "F 91%"}, {"frequency_cm-1": 384, "symmetry": "B2g", "allowed_in": "Raman", "gruneisen_parameter": 0.54, "slope_cm-1_per_GPa": 1.7, "kinetic_energy_and_motion": "F 90%"}, {"frequency_cm-1": 396, "symmetry": "A1g", "allowed_in": "Raman", "gruneisen_parameter": 0.35, "slope_cm-1_per_GPa": 1.2, "kinetic_energy_and_motion": "F 97%"}, {"frequency_cm-1": 397, "symmetry": "Eu", "allowed_in": "infrared", "gruneisen_parameter": 0.48, "slope_cm-1_per_GPa": 1.6, "kinetic_energy_and_motion": "F 53%, Al 47%"}, {"frequency_cm-1": 423, "symmetry": "B2g", "allowed_in": "Raman", "gruneisen_parameter": 0.32, "slope_cm-1_per_GPa": 1.1, "kinetic_energy_and_motion": "F 62%, Al 38%"}, {"frequency_cm-1": 424, "symmetry": "A1g", "allowed_in": "Raman", "gruneisen_parameter": 0.72, "slope_cm-1_per_GPa": 2.6, "kinetic_energy_and_motion": "F 55%, Al 45%"}, {"frequency_cm-1": 460, "symmetry": "A2g", "allowed_in": "neither Raman nor infrared", "gruneisen_parameter": 1.66, "slope_cm-1_per_GPa": 6.4, "kinetic_energy_and_motion": "F 83%, Al 17%; stretches Al–F"}, {"frequency_cm-1": 486, "symmetry": "B1g", "allowed_in": "Raman", "gruneisen_parameter": 0.86, "slope_cm-1_per_GPa": 3.5, "kinetic_energy_and_motion": "F 55%, Al 45%"}, {"frequency_cm-1": 497, "symmetry": "A2g", "allowed_in": "neither Raman nor infrared", "gruneisen_parameter": 1.67, "slope_cm-1_per_GPa": 7.0, "kinetic_energy_and_motion": "F 80%, Al 20%; stretches Al–F"}, {"frequency_cm-1": 508, "symmetry": "Eu", "allowed_in": "infrared", "gruneisen_parameter": 1.0, "slope_cm-1_per_GPa": 4.3, "kinetic_energy_and_motion": "F 64%, Al 36%"}, {"frequency_cm-1": 528, "symmetry": "Eu", "allowed_in": "infrared", "gruneisen_parameter": 1.41, "slope_cm-1_per_GPa": 6.2, "kinetic_energy_and_motion": "F 61%, Al 39%; stretches Al–F"}, {"frequency_cm-1": 552, "symmetry": "A1g", "allowed_in": "Raman", "gruneisen_parameter": 1.4, "slope_cm-1_per_GPa": 6.5, "kinetic_energy_and_motion": "F 64%, Al 36%; stretches Al–F"}, {"frequency_cm-1": 556, "symmetry": "B1g", "allowed_in": "Raman", "gruneisen_parameter": 2.32, "slope_cm-1_per_GPa": 10.8, "kinetic_energy_and_motion": "F 67%, Al 33%; stretches Al–F"}, {"frequency_cm-1": 568, "symmetry": "Eu", "allowed_in": "infrared", "gruneisen_parameter": 1.74, "slope_cm-1_per_GPa": 8.3, "kinetic_energy_and_motion": "Al 54%, F 46%; stretches Al–F"}, {"frequency_cm-1": 580, "symmetry": "B2g", "allowed_in": "Raman", "gruneisen_parameter": 0.92, "slope_cm-1_per_GPa": 4.5, "kinetic_energy_and_motion": "Al 59%, F 41%; stretches Al–F"}, {"frequency_cm-1": 581, "symmetry": "A1g", "allowed_in": "Raman", "gruneisen_parameter": 2.01, "slope_cm-1_per_GPa": 9.8, "kinetic_energy_and_motion": "Al 51%, F 49%; stretches Al–F"}, {"frequency_cm-1": 595, "symmetry": "Eu", "allowed_in": "infrared", "gruneisen_parameter": 1.18, "slope_cm-1_per_GPa": 5.9, "kinetic_energy_and_motion": "Al 74%, F 26%; stretches Al–F"}, {"frequency_cm-1": 603, "symmetry": "B1g", "allowed_in": "Raman", "gruneisen_parameter": 1.62, "slope_cm-1_per_GPa": 8.2, "kinetic_energy_and_motion": "F 77%, Al 23%; stretches Al–F"}, {"frequency_cm-1": 634, "symmetry": "A2g", "allowed_in": "neither Raman nor infrared", "gruneisen_parameter": 2.35, "slope_cm-1_per_GPa": 12.4, "kinetic_energy_and_motion": "F 76%, Al 24%; stretches Al–F"}, {"frequency_cm-1": 653, "symmetry": "Eu", "allowed_in": "infrared", "gruneisen_parameter": 1.88, "slope_cm-1_per_GPa": 10.2, "kinetic_energy_and_motion": "F 63%, Al 37%; stretches Al–F"}, {"frequency_cm-1": 654, "symmetry": "B2u", "allowed_in": "neither Raman nor infrared", "gruneisen_parameter": 2.18, "slope_cm-1_per_GPa": 11.9, "kinetic_energy_and_motion": "F 75%, Al 25%; stretches Al–F"}, {"frequency_cm-1": 655, "symmetry": "B1u", "allowed_in": "neither Raman nor infrared", "gruneisen_parameter": 2.17, "slope_cm-1_per_GPa": 11.9, "kinetic_energy_and_motion": "F 75%, Al 25%; stretches Al–F"}, {"frequency_cm-1": 657, "symmetry": "Eu", "allowed_in": "infrared", "gruneisen_parameter": 1.87, "slope_cm-1_per_GPa": 10.3, "kinetic_energy_and_motion": "F 66%, Al 34%; stretches Al–F"}, {"frequency_cm-1": 657, "symmetry": "Eg", "allowed_in": "Raman", "gruneisen_parameter": 2.16, "slope_cm-1_per_GPa": 11.9, "kinetic_energy_and_motion": "F 75%, Al 25%; stretches Al–F"}, {"frequency_cm-1": 658, "symmetry": "A2u", "allowed_in": "infrared", "gruneisen_parameter": 2.14, "slope_cm-1_per_GPa": 11.8, "kinetic_energy_and_motion": "F 76%, Al 24%; stretches Al–F"}, {"frequency_cm-1": 659, "symmetry": "Eg", "allowed_in": "Raman", "gruneisen_parameter": 2.15, "slope_cm-1_per_GPa": 11.9, "kinetic_energy_and_motion": "F 76%, Al 24%; stretches Al–F"}, {"frequency_cm-1": 659, "symmetry": "A1u", "allowed_in": "neither Raman nor infrared", "gruneisen_parameter": 2.14, "slope_cm-1_per_GPa": 11.8, "kinetic_energy_and_motion": "F 76%, Al 24%; stretches Al–F"}, {"frequency_cm-1": 662, "symmetry": "B1u", "allowed_in": "neither Raman nor infrared", "gruneisen_parameter": 2.11, "slope_cm-1_per_GPa": 11.7, "kinetic_energy_and_motion": "F 77%, Al 23%; stretches Al–F"}, {"frequency_cm-1": 664, "symmetry": "A2u", "allowed_in": "infrared", "gruneisen_parameter": 2.11, "slope_cm-1_per_GPa": 11.7, "kinetic_energy_and_motion": "F 77%, Al 23%; stretches Al–F"}, {"frequency_cm-1": 692, "symmetry": "B1g", "allowed_in": "Raman", "gruneisen_parameter": 1.88, "slope_cm-1_per_GPa": 10.9, "kinetic_energy_and_motion": "F 86%; stretches Al–F"}, {"frequency_cm-1": 714, "symmetry": "B2g", "allowed_in": "Raman", "gruneisen_parameter": 1.51, "slope_cm-1_per_GPa": 9.0, "kinetic_energy_and_motion": "F 80%, Al 20%; stretches Al–F"}, {"frequency_cm-1": 723, "symmetry": "A2g", "allowed_in": "neither Raman nor infrared", "gruneisen_parameter": 1.2, "slope_cm-1_per_GPa": 7.3, "kinetic_energy_and_motion": "F 53%, Al 47%; stretches Al–F"}, {"frequency_cm-1": 727, "symmetry": "Eu", "allowed_in": "infrared", "gruneisen_parameter": 1.48, "slope_cm-1_per_GPa": 9.0, "kinetic_energy_and_motion": "F 67%, Al 33%; stretches Al–F"}, {"frequency_cm-1": 743, "symmetry": "A1g", "allowed_in": "Raman", "gruneisen_parameter": 1.28, "slope_cm-1_per_GPa": 8.0, "kinetic_energy_and_motion": "F 68%, Al 32%; stretches Al–F"}, {"frequency_cm-1": 766, "symmetry": "B2g", "allowed_in": "Raman", "gruneisen_parameter": 1.44, "slope_cm-1_per_GPa": 9.2, "kinetic_energy_and_motion": "F 58%, Al 42%; stretches Al–F"}, {"frequency_cm-1": 767, "symmetry": "Eu", "allowed_in": "infrared", "gruneisen_parameter": 1.43, "slope_cm-1_per_GPa": 9.2, "kinetic_energy_and_motion": "F 59%, Al 41%; stretches Al–F"}], "bulk_modulus_GPa": 119, "percent_change_of_axes_for_1_percent_of_volume": {"a": 0.35, "c": 0.3}}, "measured": ["Measured on AlF3 (R-3c): bulk modulus 53.06 GPa (powder, 295 K, diamond-anvil X-ray diffraction)."], "ground_state": {"method": "r²SCAN", "program": "dft", "energy_above_hull_meV_per_atom": 15, "magnetic_order": "none"}, "notes_on_the_results": {"notes": ["Its harmonic spectrum, by frozen waves, has a mode of 58i cm⁻¹ at Z, so the crystal may distort at 0 K, and all of this is for the undistorted structure.", "The remaining notes are on the crystal's structure and ground state.", "The crystal lies 15 meV per atom above another structure of this formula, a measured one (COD 1000467) in space group R-3c."]}, "run_times": {"this_property": ["r²SCAN relaxation in a fixed cell, 5 runs (40 atoms, 108 k-points): from 10 s (1 step) to 30 s (3 steps) on 16 vCPUs (AMD EPYC), summing to 97 s.", "r²SCAN DFPT Γ-point phonons with their ground state, 3 runs (40 atoms, 20 k-points): 44 to 52 s each on 16 vCPUs (AMD EPYC), summing to 2.5 min.", "Together these used 65 vCPU-minutes."]}}